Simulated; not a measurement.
{"formula": "SnSe", "space_group": "Cmcm", "property": "relaxed structure and formation energy", "method": {"name": "r²SCAN+rVV10", "program": "our DFT code", "known_error": "On layered crystals in our tests, it missed measured formation enthalpies by 0.08 eV per atom and volumes by 1.9% on average. Its competing phases and elements may have used one too. Put on one zero, their energies agreed within 0.13 meV per atom in nine of ten, but about one magnetic run in fifty ended in another state."}, "notes": ["A learned potential took the relaxation's first steps, and DFT finished it. No distortion of lower symmetry was looked for, except any that an order of spins or orbitals brings, so the crystal may be unstable against one.", "The values with spin–orbit coupling rest on a further run, with no atom moved. All the others leave it out. In our tests on six compounds, our DFT code and VASP differed by 0.01 eV per atom on average in the coupling's effect on the formation energy.", "The hull is built from a list of measured and predicted phases of these elements, in the same method. Most of those were relaxed by a learned potential and then loosely by DFT, which in a few left the potential's cell as it was.", "The formation energy is relative to grey Sn and trigonal Se.", "A real form can lie above another if it is made at high pressure or temperature. DFT can also misrank two forms, as r²SCAN puts rutile above anatase, and hcp Co above bcc."], "caution": "Some of these results are doubtful; see the notes after them.", "values": {"formation_energy_eV_per_atom": -0.459, "energy_above_hull_meV_per_atom": 20, "cohesive_energy_eV_per_atom": 3.54, "band_gap_eV": 0.29, "gap_is_direct": false, "least_direct_gap_eV": 0.57, "density_g_per_cm3": 6.21, "volume_Å3_per_atom": 26.44, "magnetic_order": "none", "formation_energy_with_spin_orbit_eV_per_atom": -0.448, "band_gap_with_spin_orbit_eV": 0.26, "least_direct_gap_with_spin_orbit_eV": 0.53, "dimensions_of_bonding": 2, "is_polar": false, "nearest_neighbours_Å": {"Sn–Se": 2.7}, "neighbours": {"Sn": "5 Se (1 at 2.70 and 4 at 3.01 Å)", "Se": "5 Sn (1 at 2.70 and 4 at 3.01 Å)"}, "shortest_distances_of_other_pairs_Å": {"Sn–Sn": 3.63}, "lowest_mixture_of_other_formulas": [{"formula": "Sn5Se6", "space_group": "C2/m", "share_of_atoms": 0.917, "formation_energy_eV_per_atom": -0.422, "structure_is_from": "Alexandria"}, {"formula": "Sn", "share_of_atoms": 0.083}], "energy_above_that_mixture_meV_per_atom": -71}, "measured": ["Measured at 825 K: a = 4.310 Å, b = 11.705 Å and c = 4.318 Å (Zeitschrift für Kristallographie 156, 143, 1981; COD 9008296). That crystal was hot, and may have another form when cold. The relaxed one has no thermal expansion. The relaxed volume is 2.9% smaller. In the measured cell, the relaxed fractional coordinates put every atom within 0.07 Å of its measured place.", "Measured on SnSe (orthorhombic, Pnma): band gap 0.9 eV.", "Measured on SnSe (orthorhombic Pnma layered): band gap 0.94 eV (powder, 300 K, diffuse reflectance).", "Measured on SnSe (orthorhombic distorted rocksalt): band gap 0.9 eV.", "Measured on SnSe (Pnma): cohesive energy 619 kJ/mol (heats of formation).", "Measured on SnSe (Pnma): density 6.17 g/cm³ (273 K).", "Measured on SnSe (orthorhombic, Pnma): density 6.18 g/cm³.", "Measured on SnSe (Pnma): density 6.13 g/cm³.", "Measured: formation enthalpy -94.5 kJ/mol (β, 298 K).", "Measured on SnSe (orthorhombic (GeS-type, Pnma)): smallest direct gap 1.07 eV (single crystal, 20 K, photoreflectance).", "Measured on SnSe (orthorhombic layered Pmcn, Pnma): smallest direct gap 1.05 eV (300 K, polarised white-light reflection/transmission).", "Measured on SnSe (orthorhombic layered, Pnma): smallest direct gap 1.06 eV (single crystal, 300 K, spectroscopic ellipsometry).", "Measured on SnSe (Fm-3m): volume 27.27 Å³/atom (diffraction)."], "structure": {"cell": {"a": 4.249, "b": 11.787, "c": 4.224}, "sites": [["Sn", "4c", 0, 0.1252, 0.25], ["Se", "4c", 0, 0.3547, 0.25]], "relaxed_in": "r²SCAN+rVV10", "before_relaxation": {"source": "a calculated one from the Materials Project", "space_group": "Cmcm", "cell": {"a": 4.271, "b": 12.048, "c": 4.26}, "sites": [["Sn", "4c", 0, 0.1287, 0.25], ["Se", "4c", 0, 0.3533, 0.25]]}}, "notes_on_the_results": {"notes": ["With a gap as narrow as this crystal's, r²SCAN+rVV10 can put the wrong valley lowest, as it does in Ge.", "Through its 5 Se, Sn shares edges with 8 Sn, and corners with 4 Sn (Sn–Se–Sn 171°).", "The strongest bonds, judged by their lengths, form layers, and the shortest contact between those is Sn–Sn at 3.63 Å.", "The crystal lies 20 meV per atom above another structure of this formula, one from the Materials Project in space group Pnma. That structure has a formation energy of −0.478 eV per atom and 27.2 Å³ per atom, and is listed with 8 atoms in its primitive cell. On its own mesh of k-points, that structure's gap is 1.0 eV in r²SCAN+rVV10. The Materials Project or the COD lists a sample in that space group.", "The relaxed crystal is itself among the listed phases, one from the Materials Project, and the Materials Project or the COD lists a sample in its space group.", "No moments survive from a start with parallel spins.", "The band gap is indirect, from a point near k = (0, 1, 0.33) to the zone-boundary point k = (0, 1, 0). The least direct gap lies at a point near k = (0, 1, 0.33). Here k is in the reciprocal axes of the conventional cell.", "In r²SCAN+rVV10, a gap as narrow as this crystal's is often half the real one, or less."]}, "run_times": {"relaxation_and_ground_state": ["Our DFT code, r²SCAN+rVV10 single point, 4 runs (4 atoms, 120 k-points): from 3 s (light settings) to 10 s (spin-polarised) on 4 vCPUs (AMD EPYC), summing to 20 s.", "Our DFT code, r²SCAN+rVV10 relaxation, 2 runs (4 atoms): 8 s (200 k-points, 7 steps) and 9 s (420 k-points, 6 steps) on 4 vCPUs (AMD EPYC).", "Our DFT code, r²SCAN+rVV10 single point with band energies, 3 runs (4 atoms, 216 k-points): from 5 s (bands at 49 k-points) to 8 s (bands at 203 k-points) on 4 vCPUs (AMD EPYC), summing to 18 s.", "Our DFT code, r²SCAN+rVV10+SOC single point with band energies (4 atoms, 120 k-points, bands at 12 k-points): 6 s on 4 vCPUs (AMD EPYC).", "Together these used 4.1 vCPU-minutes."]}}